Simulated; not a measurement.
{"formula": "Ca6In5Al", "space_group": "Cmmm", "property": "plasma frequency and Fermi velocity", "method": {"name": "r²SCAN", "program": "The DFT code and BoltzTraP2 26.3.1", "known_error": "In our tests on 28 metals, its plasma frequencies missed the measured ones by 13% in the median and were mostly too high, most of all in the magnets Fe and FeSn, at 1.7 and 2.6 times the measured."}, "notes": ["BoltzTraP2 interpolated the bands from 15120 irreducible k-points. The sums over the Fermi surface are at 300 K, without spin–orbit coupling. The plasma frequency is Drude's, unscreened. All electrons are taken to have one mean free path λ, which isn't calculated. Correlations that make electrons heavier are left out."], "structure": {"cell": {"a": 5.395, "b": 16.19, "c": 7.64}, "sites": [["Ca", "4k", 0, 0, 0.2527], ["Ca", "8n", 0, 0.3347, 0.252], ["In", "2b", 0.5, 0, 0], ["In", "4i", 0, 0.1674, 0], ["In", "4j", 0, 0.1658, 0.5], ["Al", "2c", 0.5, 0, 0.5]], "relaxed_in": "r²SCAN", "starting_structure": "a calculated one from the Alexandria database"}, "values": {"plasma_frequency_eV": 5.93, "rms_fermi_velocity_1e5_m_per_s": 9.4, "resistivity_times_mean_free_path_1e-16_ohm_m2": 13.5, "lowest_plasma_frequency_eV": 5.69, "highest_plasma_frequency_eV": 6.05, "resistivity_times_mean_free_path_along_best_axis_1e-16_ohm_m2": 13.0, "resistivity_times_mean_free_path_along_worst_axis_1e-16_ohm_m2": 14.7}, "ground_state": {"method": "r²SCAN", "program": "dft", "energy_above_hull_meV_per_atom": 29, "magnetic_order": "none"}, "notes_on_the_results": {"notes": ["The plasma frequency is 6.05 eV along b, 6.05 along a and 5.69 along c, with a root mean square of 5.93. On their own k-mesh, these sums have 0.42 states per eV and atom at the Fermi level.", "The resistivity times λ is 13.0 × 10⁻¹⁶ Ω m² along b, 13.0 along a and 14.7 along c, with a harmonic mean of 13.5."]}, "run_times": {"this_property": ["r²SCAN single point with band energies, 21 runs (12 atoms, 144 k-points): from 11 s (bands at 50 k-points) to 86 s (bands at 2,160 k-points) on 16 vCPUs (AMD EPYC), summing to 17 min.", "BoltzTraP2, band interpolation and Boltzmann transport, 5 runs (12 atoms): from 9 s (8 bands, 50 irreducible k-points) to 28 s (9 bands, 1,881 irreducible k-points) on 4 vCPUs (AMD EPYC), summing to 69 s.", "BoltzTraP2, band interpolation and Boltzmann transport, 2 runs (12 atoms, 9 bands): 2.8 min (5,484 irreducible k-points) and 7.3 min (15,120 irreducible k-points) on 32 vCPUs (AMD EPYC).", "Together these used 10 vCPU-hours."]}}